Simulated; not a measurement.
{"material": "amorphous Hf₅₃Al₃₄Sr₁₃ oxynitride with 46% N", "family": "amorphous high-κ oxides", "design": {"base": "Hf", "second": "Al", "second_percent": 34, "third": "Sr", "third_percent": 13, "fourth": null, "fourth_percent": 0, "nitrogen": 46}, "nominal_atomic_percent": {"Al": 14.27, "Hf": 22.25, "N": 26.69, "O": 31.33, "Sr": 5.46}, "method": "One cell of this glass, which learned potentials quenched from the melt and DFT then relaxed. One cell's values scatter about the glass's. Springs kept the hot anions from pairing. So fast a quench leaves more disorder than a real glass has, and the composition may really crystallise or unmix. VASP then calculated the cells in r²SCAN+rVV10 at one k-point, without spin. A learned potential proposes how the ions follow a strain or a field, and directions in which it slides are pinned. That can leave one cell's modulus a fifth too high. The moduli are Voigt's averages, an upper bound. Neighbours are counted within 1.32 times the cation's usual distance to its three nearest anions, and their means are over the cations. The mean bond length averages each kind of bond's median. The formation energy is from the elements' crystals and molecules, with no correction. The electrons' responses are plain r²SCAN's. The spectrum is of independent electrons on a finer mesh, with the empty bands raised by HSE06's shift. Tauc's line is fitted where α is 30,000 to 200,000 per cm, and no gap is given where it ends well below the cells' lowest transitions. The index is at 633 nm, from ε∞ in a finite field, with that spectrum's dispersion.", "check_against_measurements": {"summary": "Against measurements on dense films and bulk glasses of oxides and oxynitrides, this method's mean error, and its root-mean-square error in a change, were: density 1% low and 5% (45 cases); Young's modulus 18% low and 21% (29 cases); index 1% high and 3% (34 cases); dielectric constant κ 3% low and 37% (76 cases); Tauc gap 13% low and 23% (31 cases, and 1 with no value). Over amorphous materials of all sorts, they were 1% high and 2% for 50 bond lengths, and 1% high and 13% for 53 coordination numbers. No formation energy or thermal conductivity was compared.", "properties": {"density": {"bar": "met", "least_change_taken_as_resolved": "12%"}, "Young's modulus": {"bar": "missed, with an error in a change of 21% (23% among films), against a bar of 11% and 64% for predicting no change", "least_change_taken_as_resolved": "26%"}, "refractive index": {"bar": "missed, with an error in a change of 4.1% among films, against a bar of 3.5% and 19% for predicting no change", "least_change_taken_as_resolved": "7%"}, "dielectric constant κ": {"bar": "missed, with an error in a change of 37% (45% among films), against a bar of 15% and 90% for predicting no change", "least_change_taken_as_resolved": "57%"}, "Tauc gap": {"bar": "missed, with an error in a change of 23%, against a bar of 9% and 39% for predicting no change", "least_change_taken_as_resolved": "26%"}, "mean bond length": {"bar": "missed, with an error in a change of 2.7% among films, against a bar of 2% and 22% for predicting no change", "least_change_taken_as_resolved": "4%"}, "mean coordination number": {"bar": "missed, with an error in a change of 13% (15% among films), against a bar of 10% and 69% for predicting no change", "least_change_taken_as_resolved": "17%"}}}, "atoms_in_the_cell": {"Al": 14, "Hf": 22, "N": 26, "O": 31, "Sr": 5}, "density_g_per_cm3": 7.181, "youngs_modulus_gpa": 129.907, "mean_coordination": 5.293, "mean_bond_length_angstrom": 2.129, "formation_energy_ev_per_atom": -2.557, "bulk_modulus_gpa": 100.984, "shear_modulus_gpa": 50.524, "failures": [], "structure_from_the_learned_potential": {"cubic_cell_side_angstrom": 10.962, "positions_angstrom": {"Al": [[6.563, 4.874, 1.99], [7.304, 8.529, 5.649], [10.365, 7.717, 10.607], [7.224, 4.09, 7.822], [9.973, 3.823, 8.501], [8.154, 0.053, 3.823], [7.871, 5.919, 10.055], [2.038, 6.712, 1.315], [6.177, 6.728, 7.801], [0.025, 2.724, 0.17], [6.654, 2.081, 5.589], [0.136, 0.509, 4.495], [0.199, 10.755, 10.752], [10.153, 7.475, 4.566]], "Hf": [[3.999, 8.15, 6.499], [4.591, 3.016, 3.825], [9.467, 1.932, 2.311], [5.643, 1.672, 0.958], [10.471, 9.158, 2.19], [3.797, 6.174, 3.521], [7.261, 7.773, 1.378], [4.141, 0.257, 6.229], [9.668, 6.871, 7.512], [4.27, 3.806, 7.007], [9.677, 5.683, 2.171], [5.419, 10.391, 3.352], [2.49, 8.876, 3.835], [1.286, 3.515, 2.518], [0.755, 9.386, 7.422], [2.355, 0.779, 2.105], [6.858, 9.252, 8.755], [1.541, 6.033, 8.821], [9.03, 0.541, 6.987], [8.093, 0.074, 0.068], [7.032, 5.653, 4.806], [6.011, 1.242, 8.901]], "N": [[2.377, 5.233, 2.388], [5.939, 7.258, 6.019], [10.848, 7.889, 6.239], [0.063, 7.671, 8.941], [3.862, 4.513, 5.134], [6.614, 5.945, 0.467], [7.755, 7.149, 8.625], [6.251, 2.627, 7.347], [8.243, 1.267, 5.234], [10.96, 2.258, 3.741], [2.972, 7.287, 4.976], [9.969, 1.153, 0.383], [3.155, 7.863, 2.241], [10.813, 10.903, 6.282], [10.815, 5.183, 7.595], [5.46, 10.664, 7.609], [8.988, 7.803, 2.524], [7.394, 0.717, 2.129], [9.848, 10.849, 3.191], [10.363, 3.803, 1.51], [4.277, 0.313, 1.799], [1.699, 2.298, 0.868], [5.402, 3.437, 1.919], [5.261, 1.244, 4.689], [4.245, 9.621, 4.806], [8.091, 4.868, 3.073]], "O": [[6.419, 3.686, 4.833], [8.348, 4.385, 9.185], [7.198, 1.886, 10.595], [9.98, 9.443, 0.105], [7.987, 5.016, 6.532], [7.147, 9.679, 4.329], [8.467, 7.243, 5.192], [0.5, 8.386, 3.704], [8.07, 0.126, 8.911], [0.829, 10.705, 9.145], [9.252, 6.407, 0.082], [2.479, 6.324, 10.593], [5.81, 8.881, 2.021], [0.277, 3.373, 9.58], [10.604, 5.782, 3.999], [2.606, 7.054, 7.598], [2.884, 4.397, 8.344], [4.614, 2.165, 10.064], [8.003, 9.45, 6.99], [5.793, 6.094, 3.156], [9.416, 2.477, 7.526], [1.711, 10.848, 3.862], [2.671, 9.781, 6.951], [0.409, 7.367, 1.1], [3.387, 1.999, 6.972], [7.588, 8.933, 10.764], [5.152, 8.029, 8.521], [5.942, 10.634, 10.345], [2.762, 2.364, 3.391], [1.308, 10.264, 1.098], [5.69, 5.062, 8.171]], "Sr": [[9.62, 3.62, 5.32], [2.225, 1.915, 9.084], [4.355, 4.687, 10.599], [1.473, 5.594, 5.675], [4.122, 9.151, 0.229]]}}, "structure_relaxed_by_dft": {"cubic_cell_side_angstrom": 10.901, "positions_angstrom": {"Al": [[6.527, 4.823, 1.94], [7.245, 8.475, 5.588], [10.222, 7.681, 10.599], [7.395, 3.842, 7.766], [9.959, 3.803, 8.475], [8.13, 0.041, 3.741], [7.777, 5.881, 9.996], [2.026, 6.684, 1.394], [6.185, 6.584, 7.714], [0.07, 2.649, 0.138], [6.641, 2.055, 5.485], [0.124, 0.551, 4.513], [0.19, 10.68, 10.731], [10.072, 7.426, 4.522]], "Hf": [[4.037, 8.274, 6.612], [4.568, 3.029, 3.752], [9.378, 2.017, 2.31], [5.574, 1.642, 0.891], [10.444, 9.128, 2.226], [3.849, 6.229, 3.6], [7.226, 7.657, 1.409], [4.093, 0.326, 6.111], [9.548, 6.759, 7.423], [4.334, 3.84, 6.936], [9.661, 5.642, 2.156], [5.412, 10.314, 3.281], [2.473, 8.856, 3.973], [1.321, 3.511, 2.464], [0.789, 9.228, 7.429], [2.335, 0.75, 2.117], [6.815, 9.132, 8.727], [1.526, 6.179, 8.787], [8.899, 0.519, 6.926], [8.048, 0.035, 0.085], [7.007, 5.618, 4.78], [5.941, 1.154, 8.814]], "N": [[2.418, 5.231, 2.483], [5.904, 7.194, 5.964], [10.757, 7.83, 6.21], [10.829, 7.613, 8.917], [3.927, 4.553, 5.072], [6.489, 5.897, 0.425], [7.704, 7.121, 8.578], [6.246, 2.491, 7.253], [8.24, 1.281, 5.12], [0.015, 2.296, 3.7], [3.0, 7.279, 5.126], [9.905, 1.144, 0.404], [3.103, 7.871, 2.338], [10.709, 10.894, 6.317], [10.825, 5.139, 7.57], [5.282, 10.47, 7.561], [8.953, 7.756, 2.608], [7.334, 0.697, 2.072], [9.831, 10.836, 3.157], [10.361, 3.799, 1.43], [4.237, 0.287, 1.752], [1.747, 2.257, 0.831], [5.349, 3.416, 1.857], [5.25, 1.255, 4.579], [4.31, 9.58, 4.784], [8.071, 4.732, 2.992]], "O": [[6.401, 3.679, 4.812], [8.383, 4.401, 9.187], [7.123, 1.841, 10.474], [9.883, 9.4, 0.154], [7.984, 5.014, 6.528], [7.143, 9.606, 4.258], [8.42, 7.168, 5.211], [0.505, 8.337, 3.734], [7.992, 0.078, 8.853], [0.905, 10.539, 9.159], [9.075, 6.423, 0.18], [2.457, 6.322, 10.584], [5.77, 8.795, 1.969], [0.311, 3.129, 9.423], [10.546, 5.725, 4.0], [2.396, 7.588, 7.767], [2.938, 4.703, 8.108], [4.553, 2.138, 9.938], [7.915, 9.431, 6.912], [5.842, 6.113, 3.099], [9.06, 2.604, 7.509], [1.706, 10.828, 3.917], [2.564, 9.891, 6.674], [0.372, 7.269, 1.118], [3.362, 2.086, 6.883], [7.54, 8.834, 10.72], [5.118, 7.847, 8.478], [5.877, 10.516, 10.277], [2.748, 2.353, 3.377], [1.262, 10.168, 1.155], [5.796, 4.907, 8.126]], "Sr": [[9.61, 3.613, 5.297], [2.228, 1.748, 8.967], [4.331, 4.675, 10.471], [1.502, 5.506, 5.639], [4.059, 9.024, 0.228]]}}, "run_times": ["melt and quench on the learned potential PET-MAD-S 1.6 (with VASP's single points, to correct its pressure), 6 runs (97 to 98 atoms): 6,287 to 7,925 s each on 4 vCPUs (AMD EPYC).", "r²SCAN+rVV10 relaxation in VASP, 6 runs (97 to 98 atoms): 258 to 473 s each on 16 vCPUs (AMD EPYC, Intel Xeon).", "r²SCAN response to a field in VASP, 4 runs (97 to 98 atoms): 763 to 1,381 s each on 16 vCPUs (AMD EPYC).", "r²SCAN+rVV10 force constants in VASP, 4 runs (97 to 98 atoms): 542 to 1,063 s each on 16 vCPUs (AMD EPYC, Intel Xeon).", "r²SCAN+rVV10 elastic constants in VASP, 6 runs (97 to 98 atoms): 796 to 1,650 s each on 16 vCPUs (AMD EPYC, Intel Xeon).", "HSE06 levels in VASP, 4 runs (97 to 98 atoms): 95 to 264 s each on 16 vCPUs (AMD EPYC, Intel Xeon).", "r²SCAN optical spectrum in VASP, 4 runs (97 to 98 atoms): 321 to 534 s each on 16 vCPUs (AMD EPYC)."]}